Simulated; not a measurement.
{"formula": "GaSe", "space_group": "C2/m", "property": "orbital make-up of the electronic states", "method": {"name": "r²SCAN+rVV10, with Löwdin's projections of the states", "program": "our DFT code", "known_error": "In our tests on 61 crystals, our DFT code and VASP agreed within 0.05 eV on a centre and 1 point on a share nine times in ten, but another choice of orbitals often changes a share by 10 to 60% of itself, and typically moves a centre by 0.1 eV, or by 0.3 for an early metal's d and 0.7 for a metal's p."}, "notes": ["Our DFT code projects the states on free atoms' orbitals, made orthogonal by Löwdin's method, and our own script averages over energy, so counts and shares are approximate.", "A shell's centre is the mean energy of the middle 80% of its filled states, over all its element's atoms, and its marks are the means around their 10% and 90% points. Its count includes its share of the bonds, so a formally empty shell has one too.", "Energies are from the valence-band top, and states are counted down to −17 eV. A shell may have gaps between its marks, so its centre is a mean and needn't be a level. Weight in a distant band can pull a mark far out, and the centre too.", "The shares of the highest filled and the lowest empty state are means over any states that are degenerate with them. Those within 0.3 eV can differ, since a flatter band nearby can outweigh that state.", "The rest of the states lies in shells that aren't named, such as most elements' outer s, or in no orbital, as between the atoms.", "These states are calculated without spin–orbit coupling, which would split Se 4p."], "caution": "The crystal's structure or ground state is in some doubt; see the notes after the results.", "values": {"filled_shells": {"Ga 4s": {"electrons_per_atom": 1.1, "centre_eV": -6.74, "lower_mark_eV": -11.7, "upper_mark_eV": -3.2}, "Ga 4p": {"electrons_per_atom": 1.7, "centre_eV": null, "lower_mark_eV": null, "upper_mark_eV": -1.6}, "Se 4p": {"electrons_per_atom": 4.4, "centre_eV": -3.18, "lower_mark_eV": -6.4, "upper_mark_eV": -1.4}}, "shares_within_0.3_eV_of_the_valence_band_top_percent": {"Se 4p": 68, "Ga 4p": 25, "Ga 4s": 4, "the rest": 3}, "shares_within_0.3_eV_of_the_conduction_band_bottom_percent": {"Ga 4s": 41, "Se 4p": 36, "Ga 4p": 18, "the rest": 6}, "shares_of_the_highest_filled_state_percent": {"Se 4p": 70, "Ga 4p": 25, "Ga 4s": 2, "the rest": 3}, "shares_of_the_lowest_empty_state_percent": {"Ga 4s": 45, "Se 4p": 37, "Ga 4p": 13, "the rest": 5}}, "structure": {"cell": {"a": 10.127, "b": 3.778, "c": 5.438, "beta": 106.09}, "sites": [["Ga", "4i", 0.1099, 0, 0.4491], ["Se", "4i", 0.3323, 0, 0.7948]], "relaxed_in": "r²SCAN+rVV10", "starting_structure": "a calculated one from the Alexandria database"}, "ground_state": {"method": "r²SCAN+rVV10", "program": "our DFT code", "energy_above_hull_meV_per_atom": 78, "magnetic_order": "none"}, "notes_on_the_results": {"notes": ["Part of Ga 4p lies far down, among the s bands, which pull its lower mark down to −13.6 eV, and can pull its centre too, which comes out at −4.99 eV, so neither is given as a value.", "The remaining notes are on the crystal's structure and ground state.", "The crystal lies 78 meV per atom above another structure of this formula, a measured one (COD 2105478) in space group P-6m2.", "At its size, the gap in r²SCAN+rVV10 is typically 20 to 40% too narrow, by our tests, and can be under half the real one."]}, "run_times": {"this_property": ["Our DFT code, r²SCAN+rVV10 single point with density of states (4 atoms, 245 k-points, 2,816-point k-mesh for the density of states): 12 s on 16 vCPUs (AMD EPYC)."]}}